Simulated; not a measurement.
{"formula": "Au2TcBr6", "space_group": "C2/c", "property": "altermagnetism and spin splitting", "method": {"name": "r²SCAN+rVV10", "program": "dft", "known_error": "Its classing of a given order agreed with a second analysis for all 137 antiferromagnets in our tests, so it is as sure as the calculated order and structure."}, "notes": ["These values belong to the calculated collinear order, which may well not be the real one, and another order would have others.", "In the calculated order, spins are opposed in half of the Tc–Tc pairs at 3.78 Å. The real crystal's pattern can be another.", "The values leave out spin–orbit coupling.", "The remaining notes are on the crystal's structure and ground state.", "Without a U, the gap in r²SCAN+rVV10 of a compound with moments on an open d shell can be several times too narrow.", "r²SCAN+rVV10 can choose the wrong magnetic order, or give one to a crystal that really has none."], "values": {"is_altermagnet": false, "largest_spin_moment_within_a_sphere_μB": 1.97}, "structure": {"cell": {"a": 12.769, "b": 13.068, "c": 6.244, "beta": 90.98}, "sites": [["Au", "8f", 0.1147, 0.0018, 0.3253], ["Tc", "4e", 0, 0.4184, 0.25], ["Br", "8f", 0.1125, 0.4344, 0.5849], ["Br", "8f", 0.1178, 0.2944, 0.0999], ["Br", "8f", 0.1247, 0.1434, 0.5801]], "relaxed_in": "r²SCAN+rVV10", "starting_structure": "a calculated one from the Alexandria database"}, "ground_state": {"method": "r²SCAN+rVV10", "program": "dft", "energy_above_hull_meV_per_atom": 42, "magnetic_order": "antiferromagnetic"}, "notes_on_the_results": {"notes": ["It isn't an altermagnet, since a translation takes one spin's atoms to the other's, which makes the two spins' bands the same at every k-point. None of the orders that were searched is one."]}}